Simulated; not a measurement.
{"formula": "Pr2Co2I", "space_group": "P6_3/mmc", "property": "phonon-limited electrical resistivity", "method": {"name": "An attempt at harmonic phonons and their coupling to the electrons by linear response in r²SCAN, without spin–orbit coupling, and then at the Boltzmann equation, whose result our own script scales to the converged plasma energy", "program": "our DFT code", "known_error": "In our tests it gave 0.35 to 1.6 times the measured resistivities of 37 compounds, and typically 0.85 times, but no crystal in those tests has 4f moments."}, "notes": ["Spin fluctuations are left out, and if they are strong here they would add to the resistivity. The 4f moments of Pr, which would scatter the carriers too, are left out.", "The second relaxation and the linear response have no dispersion forces.", "The remaining notes are on the crystal's structure and ground state.", "Pr is calculated as trivalent, with its 4f electrons held in the core, so their moment and levels are left out. Its PAW file is pslibrary's, regenerated with an added f projector that was set by agreement with VASP.", "The ground state's values with spin–orbit coupling are our DFT code's without it, plus the changes that VASP finds in r²SCAN, since our DFT code can't add it with our PAW files that hold 4f electrons in the core.", "r²SCAN+rVV10 can give a metal moments that are too large, or that the real one lacks, and can choose the wrong order."], "caution": "Some of these results are doubtful; see the notes after them.", "values": {"resistivity_300K_microohm_cm": null}, "structure": {"cell": {"a": 4.057, "c": 17.661}, "sites": [["Pr", "4e", 0, 0, 0.1072], ["Co", "4f", "1/3", "2/3", 0.5025], ["I", "2c", "1/3", "2/3", 0.25]], "relaxed_in": "r²SCAN+rVV10", "starting_structure": "a calculated one from the Materials Project"}, "ground_state": {"method": "r²SCAN+rVV10", "program": "our DFT code", "energy_above_hull_meV_per_atom": 0, "magnetic_order_without_4f_moments": "ferromagnetic", "kind_of_order_is_decided_in_this_method": false}, "notes_on_the_results": {"notes": ["No value is given. The ground state has moments, which a run in PBEsol didn't keep, and this calculation is of the crystal without them.", "The run's numbers follow all the same. They may be far off.", "Our DFT code relaxed the crystal again in r²SCAN, where its volume is 2.1% smaller. Linear response gave its harmonic phonons and their coupling to the electrons, on a mesh that stands for a supercell 12 Å wide. The electrons' smearing of 0.4 eV, with which the phonons were calculated, can hide a weak charge-density wave. For the sums over the Fermi surface, the phonons and their coupling were interpolated onto a much denser mesh.", "By the Boltzmann equation, phonons give a perfect crystal 175 μΩ cm at 300 K, as the inverse of its mean conductivity. It is 120 in the plane of a and b, and 2414 along c.", "Carriers, in r²SCAN: a plasma energy of 1.97 eV, 0.66 states per eV per atom at the Fermi level, and a root mean square speed of 0.24 × 10⁶ m/s. The plasma energy is a root mean square over directions. It is 2.39 in the plane of a and b, and 0.453 along c.", "Scattering: λ = 0.53, and λ_tr = 0.55 with each collision counted by how much it turns the current. Half of λ_tr comes from phonons under 14.3 meV. The lifetime, by Drude's formula, is 7.21 fs.", "In μΩ cm, the resistivity is 1207 λ_tr over the square of the plasma energy in eV, times 0.96 for how fully 300 K excites the phonons, and times 1.07 for the rest: the current favours the states that scatter least, and the bands change within kT of the Fermi level. With only the temperature and the phonons' excitation changed, as in Ziman's formula, it rises by 0.361% per K at 300 K, and falls to 27.8 μΩ cm at 77 K, where that formula errs high. Half of the resistivity at 77 K comes from phonons under 13.4 meV.", "The mean free path, weighted by the current, is 1.96 nm. That is so short that a real crystal's resistivity would begin to saturate, below this value. A square wire 8 nm wide along a, the best of three directions at right angles, would have 137 μΩ cm, if its walls scatter every electron diffusely. Wires in other directions may differ: in our two tests on cubic metals, they gave up to 7% more in NiAl, and about twice as much in ReO₃.", "By Drude's formula, the resistivity is scaled from the plasma energy on the Fermi surface's mesh to the converged one. The mean free path isn't scaled, and its change with the mesh isn't given. With an eighth of the points on the mesh for the Fermi surface, the resistivity comes out within 1%, and the wire's differs by under 1%. The density of states on the mesh for the Fermi surface is 4% below the converged one, so λ is probably about as much too low. The figure that is given for the states at the Fermi level is the converged one, and not the mesh's. The phonons' own mesh wasn't refined. The phonons were calculated directly at none of the wavevectors that would double the primitive cell, so an instability there could be missed.", "The remaining notes are on the crystal's structure and ground state.", "The magnetic order is undecided, since the lowest states are too close to rank with confidence."]}, "run_times": {"this_property": ["Our DFT code, r²SCAN single point, 2 runs (10 atoms): 11 s (72 k-points) and 20 s (432 k-points) on 4 vCPUs (Intel Xeon).", "Our DFT code, r²SCAN relaxation (10 atoms, 243 k-points, 6 steps): 9 s on 16 vCPUs (AMD EPYC).", "Our DFT code, r²SCAN DFPT electron–phonon coupling with its ground state, Boltzmann resistivity and Eliashberg equations (10 atoms, 243 k-points, 9-point q-mesh, 4,608-point fine k- and q-mesh): 50 min on 60 vCPUs (Intel Xeon).", "Together these used 50 vCPU-hours."]}}